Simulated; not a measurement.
{"formula": "Mn3Sn", "space_group": "P6_3/mmc", "property": "relaxed structure and ground state", "method": {"name": "optB86b-vdW", "program": "VASP 6.6.1", "in_general": "The crystal is relaxed with density functional theory in VASP, a plane-wave PAW code, using optB86b-vdW, a nonlocal van der Waals functional, with spin. DFT starts from a learned potential's guess (PET-MAD or PET-OMat) where that lies near the starting structure, and from the starting structure too where the guess goes far. A few collinear magnetic orders are tried wherever a moment survives, and the relaxation keeps the starting symmetry unless such an order lowers it. All this is at 0 K, for perfectly ordered crystals, without zero-point energy, spin–orbit coupling or a Hubbard U. VASP gives the energies, forces and stresses, and our own optimiser moves the atoms and the cell, with the stress corrected for the finite cutoff.", "caveats": ["This functional's exchange is a GGA's, which makes a magnetic insulator's gap far too narrow, or closes it. In our test rev-vdW-DF2 gave NiCl₂ 1.0 eV, where HSE06 gave 4.2.", "Real crystals have a little extra Mn on the Sn sites. This is the ideal Mn₃Sn."]}, "notes": ["This functional's exchange is a GGA's, which makes a magnetic insulator's gap far too narrow, or closes it. In our test rev-vdW-DF2 gave NiCl₂ 1.0 eV, where HSE06 gave 4.2."], "caution": "Some of these results are doubtful; see the notes after them.", "structure": {"cell": {"a": 5.444, "c": 4.337}, "sites": [["Mn", "6h", 0.8457, 0.6914, 0.25], ["Sn", "2c", "1/3", "2/3", 0.25]], "relaxed_in": "optB86b-vdW", "starting_structure": "a measured one from the Crystallography Open Database", "before_relaxation": {"space_group": "P6_3/mmc", "cell": {"a": 5.67, "c": 4.53}, "sites": [["Mn", "6h", 0.833, 0.666, 0.25], ["Sn", "2c", "1/3", "2/3", 0.25]]}}, "values": {"volume_Å3_per_atom": 13.91, "density_g_per_cm3": 8.46, "formation_energy_eV_per_atom": 0.091, "band_gap_eV": 0.0, "magnetic_order": "antiferromagnetic", "net_spin_moment_μB_per_formula_unit": 0.0, "largest_atomic_spin_moment_μB": 2.44}, "measured": ["Measured at an unlisted temperature: a = 5.670 Å and c = 4.530 Å (Transactions of the Metallurgical Society of AIME 242, 1661, 1968; COD 1522909). The relaxed volume is 11.7% smaller. In the measured cell, the relaxed fractional coordinates put every atom within 0.13 Å of its measured place."], "notes_on_the_results": {"notes": ["Relaxed Mn₃Sn: space group P6_3/mmc, 8 atoms in the primitive cell, 13.91 Å³ per atom, 8.46 g/cm³", "Neighbours: Mn has 8 Mn (2 at 2.52, 4 at 2.61 and 2 at 2.92 Å) and 4 Sn (2 at 2.72 and 2 at 2.75 Å) [anticuboctahedron]. Sn has 12 Mn (6 at 2.72 and 6 at 2.75 Å) [anticuboctahedron]. The shortest Sn–Sn distance is 3.82 Å.", "DFT ends in this structure both from the starting structure and from a learned potential's guess.", "Formation energy: 0.091 eV per atom, from antiferromagnetic γ-Mn (space group I4/mmm, not its usual form) and white Sn (space group I4_1/amd; optB86b-vdW puts this form 23 meV per atom lower than grey Sn).", "Magnetism: antiferromagnetic, with no net moment. Spins are parallel out to 2.52 Å, and opposed in all of the Mn–Mn pairs at 2.61 Å and in 2/3 at 2.92 Å. The moments within atomic spheres, whose radii are about 0.4 of each atom's shortest bond and so grow with it, are Mn ±2.44 and ±2.20 μB.", "This is the lowest state found from 20 collinear starts. On the structure relaxed from parallel spins, rougher runs with fewer k-points give the states these energies in meV per Mn, by the share of Mn–Mn pairs that are opposed: none at 2.45 Å, all at 2.56 Å and none at 2.95 Å, −38; this order (none at 2.45 Å, all at 2.56 Å and 2/3 at 2.95 Å), −34; none at 2.45 Å, half at 2.56 Å and none at 2.95 Å, −16.3; 1/3 at 2.45 Å, 1/3 at 2.56 Å and 1/3 at 2.95 Å, −12.3; parallel (1.7 μB on Mn), 0. With each relaxed and with the full k-points, this state lies 46 meV per Mn below parallel spins. The order that is lowest in the list ends 6.1 meV per Mn above this one. The list leaves out further states, from −9.0 up.", "This order shifts atoms by up to 0.03 Å, which is averaged out in the structure above.", "Band gap (optB86b-vdW): none, so it is a metal. The density of states at the Fermi level, averaged over about 0.1 eV, is 0.32 per eV per atom."]}, "run_times": {"this_calculation": ["VASP, optB86b-vdW single point, 21 runs (8 atoms): from 40 s (80 k-points, spin-polarised, light settings) to 41 min (420 k-points, spin-polarised) on 16 vCPUs, summing to 1.7 h.", "VASP, optB86b-vdW single point, 10 runs (16 atoms, spin-polarised): from 4.2 min (144 k-points, light settings) to 10 min (288 k-points) on 32 vCPUs, summing to 61 min.", "The learned potential PET-OMat, finite-difference Hessian to precondition DFT's relaxation, 7 runs: from 8 s (16 atoms) to 11 s (8 atoms) on 4 vCPUs, summing to 62 s.", "VASP, optB86b-vdW relaxation, 6 runs (8 atoms, spin-polarised): from 8.4 min (252 k-points, 5 steps) to 85 min (252 k-points, 7 steps) on 16 vCPUs (AMD EPYC), summing to 2.7 h.", "VASP, optB86b-vdW relaxation, 2 runs (16 atoms, 108 k-points, spin-polarised): 25 min (6 steps) and 57 min (7 steps) on 32 vCPUs (Intel Xeon).", "VASP, optB86b-vdW single point with band energies (16 atoms, 288 k-points, bands at 129 k-points, spin-polarised): 31 min on 32 vCPUs (Intel Xeon).", "Together these used 164 vCPU-hours."]}}